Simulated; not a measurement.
{"subject": "Segregation of As to the coincidence interface of Cu(111) with Ru(0001)", "series": ["Guests at the coincidence interface of Cu(111) with Ru(0001), in which the guest changes", "As at the interfaces of Cu (fcc), in which the other material or the faces that meet changes"], "method": "Plane-wave PAW r²SCAN, at a cutoff of 450 eV, with no spin–orbit coupling, zero-point energy or entropy. The periodic cell has 139 sites and one guest for every 0.72 nm² of the interface, 9.1 Å from its images. Its size is fixed, and its second interface, whose atoms are held, is 14.7 Å away across the Cu. The learned potential PET-MAD proposed forms at the interface from 25 starts. r²SCAN relaxed 7 of those forms, mostly the likeliest to be lowest. The perfect crystal, in a cell of 108 sites, was searched likewise. The starts had the guest both on sites and in holes, and an atom that it replaces goes to the perfect crystal. A guest beside a vacancy wasn't tried, and a large one may lie lower there. Nor was it tried on the sites of the Ru or inside that, where it may lie lower. Relaxations ran to 0.015 eV/Å, looser than the program's default, on 6 k-points with a Gaussian smearing of 0.25 eV. Each energy is a single point on 35 k-points, at a smearing of 0.15 eV, with a search for lower electronic states, extrapolated to no smearing. In those the program solves a few k-points and interpolates to the rest, which isn't its default, and the search's trials take a coarser mesh. The other cells' meshes are about as dense. The other methods are such single points on r²SCAN's lowest structures, scaled to their own volume of Cu: PBEsol (360 eV, lengths × 0.9964) and RPBE (360 eV, lengths × 1.0269). Neighbours are an element's atoms up to 1.25 times as far as its nearest. A segregation energy is a form's energy less that of the guest's lowest form in the perfect crystal, so a negative one means that the interface binds it. Whether the guest would dissolve or precipitate isn't tested.", "known_errors": "In our tests on 6 cases at interfaces, twice the area moved the lowest segregation energy by 0.04 eV on average (8% of the mean size, and at most 0.11 eV), and the change in the work of separation by 0.07 eV on average (8% of the mean size, and at most 0.18 eV). Harder searches on other potentials found a form over 0.05 eV lower, in the bulk or at the interface, in none of 20 random cases, and on the faces in 4 of 20. None of those tests had a compound wire or SiO2. ", "lab_check": "Too few measurements could be compared to pass or fail our segregation energies at interfaces. Against the only one, a loosely measured enthalpy at Al's interface with Al₂O₃, r²SCAN bound the guest too weakly, by 57% of the measured size.", "clean_interface": {"method": "r²SCAN", "surface_cells_of_wire_and_partner": [13, 12], "angle_between_their_shortest_lattice_vectors_deg": 16.1, "wire_strain_percent": 0, "partner_principal_strains_percent": [-2.7, -2.7], "wire_thickness_A": 14.7, "partner_thickness_A": 8.7, "wire_atoms_in_a_full_layer": 13, "wire_atoms_added_at_the_interface": 0, "wires_outer_layers": [{"atoms": 13, "spacing_from_the_partners_first_layer_A": 2.29}], "pairs_across_the_interface": {"Cu-Ru": {"shortest_A": 2.47, "within_3.34_A": {"pairs_per_nm2": 58.4, "mean_A": 2.85}}}, "work_of_separation_J_m2": 3.27, "work_of_parting_one_layer_within_the_wire_J_m2": 3.22, "found_by": "learned potentials' searches over translations and the number of the wire's atoms, with the lowest forms relaxed in r²SCAN. The orientation and termination were chosen, and the interface was kept sharp."}, "in_the_perfect_crystal": [{"form": "in place of Cu", "r²SCAN": {"site_without_the_guest": {"neighbours": "12 Cu at a mean 2.53 Å", "Voronoi_volume_A3": 11.4}, "guest_to_neighbours_A": {"Cu": [2.57, 2.57, 2.57, 2.57, 2.57, 2.57, 2.57, 2.57, 2.57, 2.57, 2.57, 2.57]}, "guest_Voronoi_volume_A3": 12.0, "largest_move_of_the_host_A": 0.04, "guest_Bader_charge_e": -0.37}}], "at_the_interface": [{"form": "in place of Cu, 1.1 Å from the plane", "such_places_per_nm2": 4.17, "r²SCAN": {"site_without_the_guest": {"neighbours": "9 Cu at a mean 2.53 Å and 3 Ru at a mean 2.80 Å", "Voronoi_volume_A3": 12.2}, "guest_to_neighbours_A": {"Cu": [2.43, 2.46, 2.52, 2.54, 2.59, 2.6, 2.74, 2.74, 2.74], "Ru": [2.43, 2.77]}, "guest_Voronoi_volume_A3": 12.6, "largest_move_of_the_host_A": 0.16, "guest_Bader_charge_e": -0.28, "segregation_energy_eV": -0.42}}, {"form": "in place of Cu, 1.1 Å from the plane", "such_places_per_nm2": 4.17, "r²SCAN": {"site_without_the_guest": {"neighbours": "9 Cu at a mean 2.54 Å and 3 Ru at a mean 2.81 Å", "Voronoi_volume_A3": 12.2}, "guest_to_neighbours_A": {"Cu": [2.43, 2.46, 2.51, 2.59, 2.61, 2.65, 2.67, 2.69, 2.73], "Ru": [2.48, 2.62]}, "guest_Voronoi_volume_A3": 12.6, "largest_move_of_the_host_A": 0.13, "guest_Bader_charge_e": -0.29, "segregation_energy_eV": -0.42}}, {"form": "in place of Cu, 1.2 Å from the plane (the roomiest site)", "such_places_per_nm2": 4.17, "r²SCAN": {"site_without_the_guest": {"neighbours": "9 Cu at a mean 2.52 Å and 1 Ru at a mean 2.47 Å", "Voronoi_volume_A3": 12.2}, "guest_to_neighbours_A": {"Ru": [2.42], "Cu": [2.44, 2.47, 2.51, 2.54, 2.55, 2.59, 2.64, 2.68, 2.72]}, "guest_Voronoi_volume_A3": 12.7, "largest_move_of_the_host_A": 0.12, "guest_Bader_charge_e": -0.27, "segregation_energy_eV": -0.42}}, {"form": "in place of Cu, 1.1 Å from the plane", "such_places_per_nm2": 4.17, "r²SCAN": {"site_without_the_guest": {"neighbours": "9 Cu at a mean 2.54 Å and 3 Ru at a mean 2.73 Å", "Voronoi_volume_A3": 12.2}, "guest_to_neighbours_A": {"Cu": [2.41, 2.56, 2.6, 2.62, 2.63, 2.64, 2.64, 2.68, 2.72], "Ru": [2.48, 2.67, 2.81]}, "guest_Voronoi_volume_A3": 12.6, "largest_move_of_the_host_A": 0.09, "guest_Bader_charge_e": -0.3, "segregation_energy_eV": -0.42}}, {"form": "in place of Cu, 1.1 Å from the plane", "such_places_per_nm2": 1.39, "r²SCAN": {"site_without_the_guest": {"neighbours": "9 Cu at a mean 2.54 Å and 3 Ru at a mean 2.68 Å", "Voronoi_volume_A3": 12.0}, "guest_to_neighbours_A": {"Cu": [2.5, 2.52, 2.52, 2.64, 2.65, 2.65, 2.69, 2.69, 2.69], "Ru": [2.58, 2.59, 2.62]}, "guest_Voronoi_volume_A3": 12.5, "largest_move_of_the_host_A": 0.09, "guest_Bader_charge_e": -0.32, "segregation_energy_eV": -0.37}}, {"form": "in place of Cu, 3.2 Å from the plane", "such_places_per_nm2": 4.17, "r²SCAN": {"site_without_the_guest": {"neighbours": "12 Cu at a mean 2.53 Å", "Voronoi_volume_A3": 11.4}, "guest_to_neighbours_A": {"Cu": [2.52, 2.54, 2.54, 2.55, 2.55, 2.56, 2.56, 2.58, 2.58, 2.58, 2.61, 2.61]}, "guest_Voronoi_volume_A3": 11.9, "largest_move_of_the_host_A": 0.09, "guest_Bader_charge_e": -0.38, "segregation_energy_eV": -0.06}}, {"form": "in place of Cu, 3.3 Å from the plane (the tightest site)", "such_places_per_nm2": 1.39, "r²SCAN": {"site_without_the_guest": {"neighbours": "12 Cu at a mean 2.52 Å", "Voronoi_volume_A3": 11.3}, "guest_to_neighbours_A": {"Cu": [2.53, 2.53, 2.54, 2.54, 2.54, 2.55, 2.55, 2.56, 2.56, 2.59, 2.6, 2.6]}, "guest_Voronoi_volume_A3": 11.8, "largest_move_of_the_host_A": 0.07, "guest_Bader_charge_e": -0.37, "segregation_energy_eV": 0.02}}], "lowest_form": {"segregation_energy_eV": {"r²SCAN": -0.42, "PBEsol": -0.43, "RPBE": -0.44}, "agreement": "The methods agree on the sign. In r²SCAN, PBEsol and RPBE the interface binds the guest. They span 0.02 eV, or 5% of the largest."}, "cohesion": {"method": "The cell is parted between its two materials by 13 Å of vacuum, with a dipole correction, and relaxed. The change in the work of separation is the guest's energy on the faces less that in its lowest form at the interface (Rice and Wang's measure), so a positive one strengthens it and a negative one embrittles it. This is ideal brittle parting, with no plasticity, and it matters only as far as the guest gathers there. r²SCAN relaxed 3 of the potential's forms on the faces. The two materials stay joined at the cell's second interface.", "lab_check": "This sort missed its lab check, of the sign of a guest's effect on adhesion. With the guest in the lowest form that counted on either face, r²SCAN (in some cases r²SCAN+rVV10) had the right sign in 12 of 13 cases where it lowers a measured adhesion, and in 6 of 11 where it raises one (3 of 11 before we found values on oxides' faces unsound, and stopped counting them). With the guest kept on the wire's face those were 9 of 13 and 9 of 11. Most of the measurements are loose, and a bare face can be far more reactive than a real one.", "doubts": ["Some of these results are doubtful; see the notes after them."], "with_the_guest_on_the_face_of_the_wire": {"form": "in place of Cu, 0.2 Å beyond the outermost plane of the face of Cu", "r²SCAN": {"site_without_the_guest": {"neighbours": "9 Cu at a mean 2.52 Å"}, "guest_to_neighbours_A": {"Cu": [2.55, 2.55, 2.55, 2.55, 2.55, 2.55, 2.7, 2.7, 2.7]}, "largest_move_of_the_host_A": 0.04, "guest_Bader_charge_e": -0.44, "change_in_work_function_eV": -0.09, "segregation_energy_eV": -1.3}, "change_in_work_of_separation_eV_per_guest": {"r²SCAN": -0.88, "PBEsol": -0.74, "RPBE": -0.56}, "at_this_coverage": {"r²SCAN": {"J_m2": -0.2, "percent_of_the_clean_work": -6.0}}, "agreement": "The methods agree on the sign. In r²SCAN, PBEsol and RPBE it lowers the work of this parting, which isn't the easiest. They span 0.32 eV, or 36% of the largest."}, "with_the_guest_on_the_face_of_the_other_material": {"form": "added, 1.9 Å beyond the outermost plane of the face of Ru", "r²SCAN": {"guest_to_neighbours_A": {"Ru": [2.43, 2.43, 2.43]}, "largest_move_of_the_host_A": 0.1, "guest_Bader_charge_e": -0.07, "change_in_work_function_eV": 0.0, "segregation_energy_eV": -2.09}, "change_in_work_of_separation_eV_per_guest": {"r²SCAN": -1.67, "PBEsol": -1.47, "RPBE": -1.56}, "at_this_coverage": {"r²SCAN": {"J_m2": -0.37, "percent_of_the_clean_work": -11.4}}, "agreement": "The methods agree on the sign. In r²SCAN, PBEsol and RPBE it lowers the work of separation of the interface. They span 0.20 eV, or 12% of the largest."}, "notes_on_the_results": {"doubts": ["The clean Cu parts more easily within itself, so this isn't where the joint would break, and its own atoms may also gain by staying on the other face."]}}, "structure": {"about": "The lowest form at the interface, relaxed in r²SCAN, in Å, from the guest outwards. The interface is normal to z.", "cell": [[8.849, 2.189, 0.0], [-6.32, 6.568, 0.0], [0.0, 0.0, 23.36]], "atoms": "As 0.00 0.00 0.00; Cu -1.26 2.08 -0.05; Ru 0.45 -0.96 2.19; Cu 1.38 2.04 -0.01; Cu -1.07 -2.27 -0.17; Cu -1.19 0.55 -2.18; Cu 1.40 0.55 -2.11; Cu -2.58 -0.19 -0.17; Cu 1.43 -2.33 -0.03; Cu 0.13 -1.63 -2.20; Cu 2.73 -0.24 -0.04; Ru -0.16 1.63 2.23; Ru -2.07 -0.20 2.26; Ru 2.36 0.93 2.22; Cu 0.10 2.75 -2.13; Cu -2.43 -1.65 -2.22; Cu 2.66 -1.65 -2.14; Ru -1.49 -2.79 2.23; Ru 2.96 -1.64 2.23; Ru -2.69 2.38 2.23; Cu -2.45 2.72 -2.13; Cu -3.77 1.97 -0.04; Ru 1.08 -3.51 2.23; Cu 2.61 2.75 -2.12; Cu -3.75 0.56 -2.18; Cu 0.09 1.27 -4.19; Ru 1.69 3.45 2.22; Ru 0.87 0.53 4.34; Cu -1.17 -0.91 -4.24; Cu 3.91 0.53 -2.16; Cu 1.37 -0.90 -4.21; Cu -1.16 -3.82 -2.15; Cu 3.95 -2.40 -0.03; Ru -1.02 -1.29 4.32; Ru -1.66 1.27 4.34; Cu -5.02 -0.29 -0.09; Cu -2.45 1.28 -4.21; Ru 1.50 -2.02 4.36; Cu 2.62 1.29 -4.20; Ru -4.59 0.57 2.22; Cu 0.08 -3.10 -4.22; Cu 5.28 -0.27 -0.15; Ru 4.84 0.21 2.23; Ru 0.23 3.10 4.34; Ru 3.38 -0.19 4.34; Cu -1.19 3.45 -4.21; Cu 1.34 3.47 -4.21; Ru -3.56 -0.54 4.32; Ru 2.76 2.37 4.34; Cu -3.71 -0.91 -4.24; Cu -2.45 -3.11 -4.23; Ru -0.40 -3.84 4.34; Cu 3.89 -0.92 -4.21; Cu 2.61 -3.10 -4.20; Cu 5.17 -1.68 -2.16; Cu -4.97 2.76 -2.13; Cu 0.08 -0.18 -6.28; Ru 5.47 -2.37 2.22; Ru -4.19 2.01 4.35; Cu -6.19 2.05 -0.04; Ru 4.02 -2.74 4.36; Ru 0.44 -0.92 6.50; Cu -4.99 1.29 -4.21; Cu -1.19 1.99 -6.27; Ru -0.19 1.63 6.50; Cu 1.33 2.00 -6.27; Cu -2.46 -0.18 -6.28; Cu 2.60 -0.17 -6.27; Ru -2.09 -0.20 6.48; Cu -1.20 -2.37 -6.28; Cu 1.33 -2.37 -6.26; Cu 6.55 -2.35 -0.06; Ru 2.35 0.91 6.50; Ru -1.46 -2.74 6.47; Ru 2.98 -1.65 6.52; Ru 5.91 -0.92 4.32; Ru -2.72 2.36 6.52; Ru 1.07 -3.46 6.52; Ru 1.71 3.47 6.50; Cu -3.73 2.01 -6.26; Cu 3.86 -2.37 -6.26; Ru -4.61 0.54 6.50; Cu -4.99 -0.17 -6.27; Ru 4.88 0.18 6.48; Cu 5.12 -0.18 -6.28; Cu -1.19 0.53 -8.34; Cu 1.33 0.55 -8.35; Cu 0.05 -1.65 -8.33; Ru 0.89 0.56 8.62; Ru -1.03 -1.25 8.60; Cu 0.05 2.72 -8.34; Ru 5.50 -2.38 6.50; Cu 2.58 -1.63 -8.31; Cu -2.48 -1.64 -8.35; Ru -1.69 1.25 8.61; Ru 1.52 -1.97 8.60; Cu -2.47 2.73 -8.31; Cu -6.27 2.01 -6.27; Cu -3.73 0.55 -8.33; Cu 2.57 2.74 -8.34; Ru 0.23 3.07 8.62; Cu 3.85 0.57 -8.34; Cu -1.24 -3.84 -8.34; Cu 6.38 -2.38 -6.28; Ru 3.43 -0.20 8.61; Ru -3.59 -0.56 8.60; Ru 2.74 2.38 8.62; Ru -0.41 -3.80 8.61; Ru -4.24 2.00 8.60; Cu 5.10 -1.64 -8.33; Ru 4.05 -2.78 8.60; Cu -5.01 2.73 -8.31; Ru 5.95 -0.93 8.60; Cu 1.29 -0.93 -10.38; Cu 0.06 1.26 -10.43; Cu -1.22 -0.94 -10.41; Cu -2.44 1.27 -10.37; Cu 2.57 1.30 -10.43; Cu 0.00 -3.14 -10.37; Cu -0.02 -0.24 10.88; Cu -1.23 3.49 -10.38; Cu 1.28 3.46 -10.43; Cu 2.57 -3.10 -10.32; Cu 3.81 -0.86 -10.37; Cu -3.73 -0.89 -10.41; Cu 1.29 2.01 10.84; Cu -2.43 -0.16 10.86; Cu 2.42 -0.19 10.90; Cu -1.18 2.13 10.90; Cu -1.26 -2.45 10.86; Cu 1.23 -2.50 11.00; Cu -5.00 1.27 -10.38; Cu -3.63 2.02 11.00; Cu 3.74 -2.26 11.00; Cu -4.97 -0.20 10.88; Cu 5.02 -0.13 10.86; Cu 6.33 -0.90 -10.41; Cu -6.22 1.89 10.90; Cu 6.32 -2.31 10.88"}, "run_times": ["relaxations with the learned potential PET-MAD, which propose the guest's sites, 3 runs (108 to 139 atoms): 93 to 214 s each on 16 vCPUs (AMD EPYC, Intel Xeon).", "r²SCAN relaxation, 14 runs (108 to 139 atoms): 87 to 487 s each on 8 vCPUs (AMD EPYC, AMD EPYC 9755, Intel Xeon).", "r²SCAN single point, with a search for lower electronic states, in the DFT code, 12 runs (108 to 140 atoms): 354 to 4,112 s each on 16 vCPUs (AMD EPYC, Intel Xeon, Intel Xeon 6975P-C).", "PBEsol stresses of the perfect crystal, for its lattice, in the DFT code (1 atoms): 4 s on 16 vCPUs (AMD EPYC).", "PBEsol single point, with a search for lower electronic states, in the DFT code, 2 runs (108 atoms): 319 to 328 s each on 8 vCPUs (AMD EPYC).", "RPBE stresses of the perfect crystal, for its lattice, in the DFT code (1 atoms): 5 s on 16 vCPUs (AMD EPYC).", "RPBE single point, with a search for lower electronic states, in the DFT code, 2 runs (108 atoms): 351 to 466 s each on 8 vCPUs (AMD EPYC).", "PBEsol single point, with a search for lower electronic states, in the DFT code, 3 runs (139 to 140 atoms): 543 to 1,883 s each on 16 vCPUs (AMD EPYC, AMD EPYC 9755, Intel Xeon).", "PBEsol single point, with a search for lower electronic states, in the DFT code (139 atoms): 26 s on one H100.", "RPBE single point, with a search for lower electronic states, in the DFT code, 3 runs (139 to 140 atoms): 720 to 2,705 s each on 16 vCPUs (AMD EPYC, Intel Xeon, Intel Xeon Platinum 8124M).", "RPBE single point, with a search for lower electronic states, in the DFT code, 2 runs (139 atoms): 28 to 43 s each on one H200.", "r²SCAN relaxation, 4 runs (139 to 140 atoms): 337 to 478 s each on 16 vCPUs (Intel Xeon).", "r²SCAN single point, with a search for lower electronic states, in the DFT code (139 atoms): 81 s on one H100.", "PBEsol single point, with a search for lower electronic states, in the DFT code (139 atoms): 40 s on one H200."]}